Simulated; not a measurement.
{"material": "amorphous SiO₂/largely crystalline HfO₂ with an oxide layer of 75% Sc and 25% Be", "family": "dipole layers between amorphous silica and largely crystalline hafnia", "design": {"dopant": "Be", "codopant": "Sc", "share": 75}, "added_cations_1e14_per_cm2": {"Be": 1.81, "Sc": 5.44}, "method": "Learned potentials made this structure. NEP89 quenched the two films, and PET-MAD relaxed them, and then, with every mass set to 25 u, melted the middle of the stack at 5000 K, held it at 3200 K for 4.5 ps, cooled it to 1400 K in 9 ps and then to 100 K, and relaxed it. r²SCAN at 500 eV (PAW, Γ point, dipole correction) then relaxed it for up to 12 steps, towards 0.12 eV/Å. Atoms tagged 0 stayed where the potentials put them, and those tagged 2 moved as one body. The undoped stacks' and crystalline oxides' values were calculated beforehand in the DFT code, with the same PAW files. A threshold shift is the vacuum step of a blank, which is the same stack with a layer of HfO₂, less this stack's.", "check_against_measurements": "This method missed its check: for six elements, differences between mean shifts were 0.32 V off, where 0.25 was allowed and predicting no change gives 0.44. That supports a large change's direction, and not its size. The other quantities are unchecked. No measured shift was compared for Be. Measured with Sc alone, in other stacks: −0.05 V for a whole film of its oxide, with fixed charge taken out (Adachi et al., ECS Transactions 11(4), 157, 2007).", "limits": "There is no silicon channel, gate metal or fixed charge, and the layer was put at the interface by hand. The potentials have no explicit long-range electrostatics. PET-MAD's energies favour large dipoles more than r²SCAN's do, so it probably exaggerates differences between layers. The slab's free faces can set its gap. The melt's height is fixed by an assumed volume for each oxide, which the added thickness mostly repeats.", "note": "This is one small glass. Its step scatters from glass to glass by 0.6 to 1.2 V, depending on the layer, so only the mean of many is a prediction. A state's shares are as the DFT code divides it among the atoms, and another division would give other shares.", "zero_of_the_shifts": "The blank only adds HfO₂ to HfO₂, which should shift nothing, yet its vacuum step lies 0.26 ± 0.05 V from that of the stack with no layer, for an unknown cause. So the zero of these shifts is unsure by about that much, and those from the blank were mostly more negative than the measured ones. This layer's mean shift is negative from the blank and positive from the stack with no layer, so the calculation doesn't show which way it moves a threshold.", "threshold_shift_of_all_cells_V": {"mean": -0.103, "standard_error": 0.061, "cells": 128, "mean_from_the_stack_with_no_layer": 0.162}, "r2SCAN": {"vacuum_step_hafnia_less_silica_eV": -1.989, "slab_gap_eV": 4.016, "highest_filled_state_shares": {"Si": 0.04, "O": 0.95, "Hf": 0.0, "Sc": 0.01, "Be": 0.0}, "lowest_empty_state_shares": {"Si": 0.0, "O": 0.4, "Hf": 0.57, "Sc": 0.03, "Be": 0.0}, "threshold_shift_V": 0.077, "largest_force_left_eV_per_angstrom": 0.074, "dopants": {"Be": {"effective_coordination_number": 2.91, "oxygen_bond_angstrom": 1.569, "share_of_its_oxygens_on_Si": 0.83, "share_of_its_oxygens_on_Hf": 0.67}, "Sc": {"effective_coordination_number": 4.91, "oxygen_bond_angstrom": 2.08, "share_of_its_oxygens_on_Si": 0.56, "share_of_its_oxygens_on_Hf": 0.56}}, "Si_O_Si_bridges": 37, "oxygens_on_one_Si": 22, "O_O_bonds": 0}, "structure_from_the_learned_potentials": {"cell_angstrom": [10.5, 10.5, 28.0], "elements": "Si Si O O O O Si Si O Si Si Si O O Si O O O O O Si Si Si O Si Si O O Si Si O Si O O O O O Si Si O O O O O O O O O O O Si O Si O O O Si O O O Si O O O O O O O O Si Si O O O O O O O O Hf Hf O Hf Hf O O Hf O O Hf Hf O O O Hf O O O O O O O Hf O O Hf Hf Hf Hf O O Hf Hf O O O Hf Hf O O O O O O Hf O O Hf Hf O O O O Hf O O Hf O O O Hf O Hf O O Sc O O Sc Be Be Sc Sc O O Sc O O O O O Sc O", "tags": "0101000101110111110101010110000011101111000110111011010110100001100110101222221122222221122112121212111111122221122122211121221212122111112211111111111111111111111", "positions_angstrom": [[0.085, 1.847, 6.182], [1.234, 8.322, 9.342], [5.733, 1.923, 8.845], [2.924, 1.166, 10.956], [9.48, 2.924, 5.551], [9.494, 8.159, 6.122], [8.336, 3.964, 6.178], [1.798, 0.046, 11.171], [6.788, 7.422, 5.892], [3.051, 2.748, 11.182], [6.873, 2.283, 9.96], [5.131, 8.236, 13.714], [6.843, 3.628, 5.603], [5.727, 7.43, 16.794], [5.576, 7.79, 10.847], [1.586, 3.334, 11.453], [5.757, 6.193, 11.095], [0.745, 7.308, 10.573], [8.656, 5.58, 6.074], [6.26, 7.093, 13.921], [0.212, 9.227, 6.473], [0.0, 3.679, 11.387], [4.4, 2.756, 8.45], [7.358, 4.604, 12.549], [8.275, 7.118, 6.554], [8.252, 7.672, 9.758], [2.098, 9.471, 10.04], [4.267, 8.167, 5.111], [3.259, 9.254, 5.861], [3.869, 7.798, 8.229], [1.657, 8.867, 5.75], [5.261, 3.991, 5.864], [6.976, 8.476, 10.409], [8.261, 6.211, 10.498], [8.752, 9.818, 12.817], [4.216, 2.88, 5.239], [5.02, 8.594, 12.142], [9.18, 10.396, 14.233], [4.346, 3.224, 14.047], [3.702, 3.326, 9.797], [1.594, 2.156, 5.633], [10.28, 0.24, 5.986], [2.362, 7.375, 8.657], [4.646, 8.03, 9.587], [2.177, 9.809, 12.596], [8.092, 7.309, 8.174], [8.314, 1.634, 9.341], [4.011, 2.947, 12.467], [6.882, 3.908, 10.114], [3.715, 9.208, 7.432], [7.088, 5.226, 11.106], [9.35, 8.814, 10.003], [5.203, 6.975, 5.79], [4.056, 4.807, 14.254], [8.313, 3.641, 7.758], [8.5, 9.473, 15.476], [0.91, 6.517, 11.979], [0.012, 2.103, 7.784], [0.319, 7.396, 13.356], [4.516, 6.73, 7.23], [3.172, 1.799, 5.91], [5.078, 5.465, 5.164], [3.427, 1.845, 7.521], [0.26, 6.126, 18.958], [10.013, 3.616, 9.819], [3.462, 0.288, 5.354], [4.916, 3.97, 7.477], [0.282, 0.541, 11.109], [5.756, 9.443, 14.688], [9.313, 2.744, 8.652], [1.136, 4.319, 15.908], [0.502, 9.185, 8.092], [7.781, 1.061, 17.133], [4.184, 4.38, 21.076], [1.707, 2.625, 22.834], [4.516, 6.13, 22.888], [9.766, 2.623, 22.889], [1.707, 6.128, 22.835], [5.183, 0.854, 16.946], [1.842, 8.727, 14.083], [3.073, 9.627, 21.361], [6.956, 9.629, 22.833], [5.661, 7.876, 22.463], [0.41, 4.372, 22.464], [4.184, 0.878, 21.077], [1.656, 7.878, 20.875], [0.409, 7.874, 22.462], [3.46, 2.344, 15.133], [0.302, 10.315, 14.545], [0.412, 0.873, 22.464], [8.324, 9.626, 21.361], [0.184, 2.681, 18.992], [5.49, 2.537, 18.932], [9.436, 0.875, 21.076], [6.528, 4.336, 18.736], [6.906, 7.874, 20.876], [2.586, 1.012, 17.298], [1.707, 9.625, 22.834], [2.786, 9.718, 19.136], [6.958, 6.129, 22.835], [8.011, 4.337, 17.318], [2.974, 7.856, 17.34], [9.28, 6.147, 17.54], [5.875, 2.542, 14.299], [8.027, 2.558, 19.226], [1.474, 7.843, 18.726], [1.436, 4.4, 18.838], [3.072, 6.13, 21.361], [5.659, 0.876, 22.463], [4.515, 9.626, 22.888], [6.954, 2.625, 22.833], [3.788, 9.747, 17.332], [9.358, 9.605, 17.572], [9.767, 6.124, 22.886], [1.656, 4.377, 20.878], [3.66, 7.599, 14.15], [8.323, 2.623, 21.362], [8.323, 6.124, 21.361], [4.513, 2.63, 22.889], [8.044, 9.731, 19.168], [2.756, 2.734, 19.185], [10.458, 5.211, 11.962], [9.434, 4.372, 21.077], [0.29, 9.631, 19.028], [3.073, 2.629, 21.361], [6.906, 0.876, 20.877], [10.398, 0.887, 17.186], [5.658, 4.378, 22.464], [9.182, 2.624, 17.597], [6.904, 4.378, 20.878], [5.458, 9.512, 18.659], [1.656, 0.879, 20.876], [9.434, 7.875, 21.074], [6.569, 7.791, 18.78], [8.028, 6.112, 19.195], [2.776, 6.029, 19.173], [6.536, 0.834, 18.736], [5.465, 6.13, 19.033], [4.185, 7.878, 21.074], [9.766, 9.624, 22.888], [1.297, 0.933, 18.842], [0.06, 7.932, 17.196], [7.271, 7.767, 15.451], [8.076, 7.891, 17.428], [2.764, 9.81, 15.48], [4.022, 2.672, 17.403], [2.443, 4.382, 16.958], [0.782, 2.9, 15.285], [7.68, 2.72, 12.941], [10.239, 6.436, 14.534], [3.391, 5.995, 13.549], [6.469, 0.855, 15.324], [8.925, 0.0, 10.981], [8.332, 1.304, 14.455], [6.972, 1.555, 11.404], [1.745, 1.172, 15.412], [2.427, 6.232, 12.393], [0.961, 5.646, 15.06], [10.473, 4.393, 17.134], [8.915, 6.513, 15.392], [9.526, 2.762, 12.262], [4.164, 6.102, 17.454], [5.122, 4.347, 17.228]]}, "structure_after_r2SCAN": {"cell_angstrom": [10.5, 10.5, 28.0], "elements": "Si Si O O O O Si Si O Si Si Si O O Si O O O O O Si Si Si O Si Si O O Si Si O Si O O O O O Si Si O O O O O O O O O O O Si O Si O O O Si O O O Si O O O O O O O O Si Si O O O O O O O O Hf Hf O Hf Hf O O Hf O O Hf Hf O O O Hf O O O O O O O Hf O O Hf Hf Hf Hf O O Hf Hf O O O Hf Hf O O O O O O Hf O O Hf Hf O O O O Hf O O Hf O O O Hf O Hf O O Sc O O Sc Be Be Sc Sc O O Sc O O O O O Sc O", "tags": "0101000101110111110101010110000011101111000110111011010110100001100110101222221122222221122112121212111111122221122122211121221212122111112211111111111111111111111", "positions_angstrom": [[0.085, 1.847, 6.182], [1.242, 8.341, 9.309], [5.733, 1.923, 8.845], [2.9, 1.198, 10.979], [9.48, 2.924, 5.551], [9.494, 8.159, 6.122], [8.336, 3.964, 6.178], [1.743, 0.095, 11.127], [6.788, 7.422, 5.892], [3.027, 2.787, 11.142], [6.85, 2.34, 9.962], [5.04, 8.354, 13.638], [6.843, 3.628, 5.603], [5.514, 7.486, 16.653], [5.539, 7.834, 10.83], [1.577, 3.392, 11.454], [5.715, 6.237, 11.079], [0.641, 7.343, 10.496], [8.656, 5.58, 6.074], [6.167, 7.204, 13.794], [0.212, 9.227, 6.473], [-0.017, 3.707, 11.37], [4.4, 2.756, 8.45], [7.353, 4.709, 12.55], [8.275, 7.118, 6.554], [8.218, 7.73, 9.742], [2.086, 9.48, 10.05], [4.267, 8.167, 5.111], [3.259, 9.254, 5.861], [3.869, 7.798, 8.229], [1.657, 8.867, 5.75], [5.261, 3.991, 5.864], [6.935, 8.515, 10.405], [8.242, 6.284, 10.517], [8.614, 9.939, 12.76], [4.216, 2.88, 5.239], [4.891, 8.665, 12.068], [9.042, 10.49, 14.183], [4.279, 3.373, 13.956], [3.666, 3.352, 9.76], [1.594, 2.156, 5.633], [10.28, 0.24, 5.986], [2.362, 7.375, 8.657], [4.624, 8.071, 9.574], [2.037, 9.878, 12.583], [8.092, 7.309, 8.174], [8.293, 1.672, 9.359], [4.027, 3.057, 12.376], [6.867, 3.964, 10.118], [3.715, 9.208, 7.432], [7.066, 5.296, 11.098], [9.278, 8.903, 9.975], [5.203, 6.975, 5.79], [3.9, 4.94, 14.14], [8.313, 3.641, 7.758], [8.358, 9.55, 15.404], [0.669, 6.667, 11.958], [0.012, 2.103, 7.784], [-0.049, 7.525, 13.246], [4.516, 6.73, 7.23], [3.172, 1.799, 5.91], [5.078, 5.465, 5.164], [3.427, 1.845, 7.521], [-0.023, 6.178, 18.805], [10.007, 3.637, 9.808], [3.462, 0.288, 5.354], [4.916, 3.97, 7.477], [0.251, 0.633, 11.027], [5.656, 9.562, 14.591], [9.313, 2.744, 8.652], [0.908, 4.392, 15.74], [0.502, 9.185, 8.092], [7.451, 1.203, 16.99], [3.865, 4.472, 20.925], [1.388, 2.716, 22.683], [4.197, 6.222, 22.737], [9.447, 2.714, 22.738], [1.389, 6.219, 22.684], [4.902, 0.939, 16.815], [1.715, 8.653, 13.951], [2.754, 9.718, 21.21], [6.637, 9.72, 22.682], [5.342, 7.968, 22.312], [0.091, 4.464, 22.312], [3.865, 0.97, 20.926], [1.337, 7.969, 20.724], [0.09, 7.965, 22.311], [3.377, 2.446, 14.981], [0.151, 10.386, 14.483], [0.093, 0.965, 22.313], [8.005, 9.717, 21.21], [-0.106, 2.793, 18.868], [5.192, 2.628, 18.787], [9.117, 0.966, 20.925], [6.242, 4.427, 18.59], [6.588, 7.965, 20.724], [2.28, 1.1, 17.083], [1.388, 9.717, 22.683], [2.507, 9.832, 18.979], [6.639, 6.22, 22.684], [7.743, 4.432, 17.185], [2.727, 7.94, 17.203], [9.01, 6.191, 17.41], [5.806, 2.743, 14.261], [7.724, 2.653, 19.09], [1.218, 7.913, 18.575], [1.164, 4.472, 18.678], [2.754, 6.221, 21.21], [5.34, 0.968, 22.312], [4.196, 9.718, 22.737], [6.635, 2.717, 22.682], [3.514, 9.848, 17.178], [9.126, 9.655, 17.482], [9.448, 6.215, 22.735], [1.337, 4.468, 20.727], [3.63, 7.699, 14.182], [8.004, 2.715, 21.211], [8.005, 6.216, 21.21], [4.194, 2.721, 22.738], [7.751, 9.835, 19.029], [2.463, 2.799, 19.025], [10.441, 5.244, 11.931], [9.115, 4.464, 20.926], [0.037, 9.697, 18.919], [2.755, 2.72, 21.21], [6.587, 0.967, 20.726], [10.05, 0.973, 17.14], [5.34, 4.469, 22.313], [8.896, 2.704, 17.476], [6.585, 4.469, 20.727], [5.179, 9.583, 18.502], [1.337, 0.97, 20.725], [9.116, 7.967, 20.923], [6.286, 7.868, 18.629], [7.728, 6.179, 19.058], [2.489, 6.114, 19.028], [6.235, 0.919, 18.591], [5.167, 6.22, 18.896], [3.866, 7.97, 20.923], [9.447, 9.715, 22.737], [1.015, 1.03, 18.67], [-0.169, 8.003, 17.064], [7.105, 7.875, 15.356], [7.849, 7.96, 17.34], [2.611, 9.854, 15.307], [3.756, 2.752, 17.25], [2.194, 4.483, 16.809], [0.682, 2.968, 15.078], [7.649, 2.821, 12.923], [9.978, 6.53, 14.42], [3.29, 6.198, 13.555], [6.272, 1.004, 15.235], [8.876, 0.081, 10.93], [8.204, 1.401, 14.435], [6.928, 1.63, 11.41], [1.67, 1.236, 15.099], [2.171, 6.709, 12.591], [0.719, 5.749, 14.927], [10.216, 4.427, 16.937], [8.69, 6.577, 15.299], [9.508, 2.807, 12.258], [3.908, 6.195, 17.295], [4.858, 4.434, 17.08]]}, "run_times": ["melt and quench of 2 cells with the learned potential PET-MAD, 64 runs (163 atoms): 2,626 to 5,977 s each on 4 vCPUs (AMD EPYC, Intel Xeon).", "r²SCAN relaxation, 128 runs (163 atoms): 97 to 1,027 s each on 16 vCPUs (AMD EPYC, Intel Xeon).", "HSE06 single point, 4 runs (163 atoms): 608 to 987 s each on 16 vCPUs (AMD EPYC, Intel Xeon)."]}